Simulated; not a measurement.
{"formula": "MgHfCoRh", "space_group": "P4mm", "property": "plasma frequency and Fermi velocity", "method": {"name": "r²SCAN", "program": "The DFT code and BoltzTraP2 26.3.1", "known_error": "In our tests on 28 metals, its plasma frequencies missed the measured ones by 13% in the median and were mostly too high, most of all in the magnets Fe and FeSn, at 1.7 and 2.6 times the measured."}, "notes": ["BoltzTraP2 interpolated the bands from 1024 irreducible k-points. The sums over the Fermi surface are at 300 K, without spin–orbit coupling. The plasma frequency is Drude's, unscreened. All electrons are taken to have one mean free path λ, which isn't calculated. Correlations that make electrons heavier are left out.", "These are the figures of the magnetic order that is given, and can change much with that order.", "The remaining notes are on the crystal's structure and ground state.", "r²SCAN puts the magnetic metals Cr, Fe and Co too low in energy beside many of their compounds, so one that has been made can seem unstable, most of all where that element is among its competing phases.", "r²SCAN can give a metal moments that are too large, or that the real one lacks, and can choose the wrong order."], "structure": {"cell": {"a": 3.169, "c": 6.164}, "sites": [["Mg", "1a", 0, 0, 0], ["Hf", "1a", 0, 0, 0.4877], ["Co", "1b", 0.5, 0.5, 0.2514], ["Rh", "1b", 0.5, 0.5, 0.742]], "relaxed_in": "r²SCAN", "starting_structure": "a calculated one from the Alexandria database"}, "values": {"plasma_frequency_eV": 2.57, "rms_fermi_velocity_1e5_m_per_s": 3.37, "resistivity_times_mean_free_path_1e-16_ohm_m2": 27.6, "lowest_plasma_frequency_eV": 1.52, "highest_plasma_frequency_eV": 2.96, "resistivity_times_mean_free_path_along_best_axis_1e-16_ohm_m2": 21.4, "resistivity_times_mean_free_path_along_worst_axis_1e-16_ohm_m2": 65.3}, "ground_state": {"method": "r²SCAN", "program": "dft", "energy_above_hull_meV_per_atom": 63, "magnetic_order": "antiferromagnetic"}, "notes_on_the_results": {"notes": ["The plasma frequency is 2.96 eV in the ab plane and 1.52 along c, with a root mean square of 2.57. On their own k-mesh, these sums have 0.35 states per eV and atom at the Fermi level.", "The resistivity times λ is 21.4 × 10⁻¹⁶ Ω m² in the ab plane and 65.3 along c, with a harmonic mean of 27.6."]}, "run_times": {"this_property": ["r²SCAN single point with band energies, 8 runs (8 atoms, 1,734 k-points, spin-polarised): from 42 s (bands at 512 k-points) to 1.8 min (bands at 320 k-points) on 16 vCPUs, summing to 9.9 min.", "BoltzTraP2, band interpolation and Boltzmann transport, 4 runs (8 atoms, 16 bands): from 6 s (77 irreducible k-points) to 13 s (1,024 irreducible k-points) on 4 vCPUs (AMD EPYC), summing to 34 s.", "Together these used 2.7 vCPU-hours."]}}